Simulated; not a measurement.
{"formula": "Ca4LaTe5", "space_group": "I4/mmm", "property": "plasma frequency and Fermi velocity", "method": {"name": "r²SCAN+rVV10", "program": "The DFT code and BoltzTraP2 26.3.1", "known_error": "In our tests on 28 metals, its plasma frequencies missed the measured ones by 13% in the median and were mostly too high, most of all in the magnets Fe and FeSn, at 1.7 and 2.6 times the measured."}, "notes": ["BoltzTraP2 interpolated the bands from 157 irreducible k-points. The sums over the Fermi surface are at 300 K, without spin–orbit coupling. The plasma frequency is Drude's, unscreened. All electrons are taken to have one mean free path λ, which isn't calculated. Correlations that make electrons heavier are left out."], "structure": {"cell": {"a": 4.503, "c": 31.903}, "sites": [["Ca", "4e", 0, 0, 0.2009], ["Ca", "4e", 0, 0, 0.3993], ["La", "2a", 0, 0, 0], ["Te", "2b", 0, 0, 0.5], ["Te", "4e", 0, 0, 0.1017], ["Te", "4e", 0, 0, 0.3001]], "relaxed_in": "r²SCAN+rVV10", "starting_structure": "a calculated one from the Alexandria database"}, "values": {"plasma_frequency_eV": 2.19, "rms_fermi_velocity_1e5_m_per_s": 5.6, "resistivity_times_mean_free_path_1e-16_ohm_m2": 59.8, "lowest_plasma_frequency_eV": 0.7, "highest_plasma_frequency_eV": 2.64, "resistivity_times_mean_free_path_along_best_axis_1e-16_ohm_m2": 42.0, "resistivity_times_mean_free_path_along_worst_axis_1e-16_ohm_m2": 395}, "ground_state": {"method": "r²SCAN+rVV10", "program": "dft", "energy_above_hull_meV_per_atom": 18, "magnetic_order": "none"}, "notes_on_the_results": {"notes": ["The plasma frequency is 2.64 eV in the ab plane and 0.70 along c, with a root mean square of 2.19. On their own k-mesh, these sums have 0.19 states per eV and atom at the Fermi level.", "The resistivity times λ is 42.0 × 10⁻¹⁶ Ω m² in the ab plane and 395 along c, with a harmonic mean of 59.8."]}, "run_times": {"this_property": ["r²SCAN+rVV10 single point with band energies, 5 runs (10 atoms, 144 k-points): from 8 s (bands at 30 k-points) to 34 s (bands at 320 k-points) on 16 vCPUs (AMD EPYC), summing to 1.8 min.", "BoltzTraP2, band interpolation and Boltzmann transport, 3 runs (10 atoms, 3 bands): from 2 s (30 irreducible k-points) to 2 s (157 irreducible k-points) on 4 vCPUs (AMD EPYC), summing to 6 s.", "Together these used 28 vCPU-minutes."]}}